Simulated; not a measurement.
{"formula": "SrGa2Se4", "space_group": "I422", "property": "orbital make-up of the electronic states", "method": {"name": "r²SCAN+rVV10, with Löwdin's projections of the states", "program": "our DFT code", "known_error": "In our tests on 61 crystals, our DFT code and VASP agreed within 0.05 eV on a centre and 1 point on a share nine times in ten, but another choice of orbitals often changes a share by 10 to 60% of itself, and typically moves a centre by 0.1 eV, or by 0.3 for an early metal's d and 0.7 for a metal's p."}, "notes": ["Our DFT code projects the states on free atoms' orbitals, made orthogonal by Löwdin's method, and our own script averages over energy, so counts and shares are approximate.", "A shell's centre is the mean energy of the middle 80% of its filled states, over all its element's atoms, and its marks are the means around their 10% and 90% points. Its count includes its share of the bonds, so a formally empty shell has one too.", "Energies are from the valence-band top, and states are counted down to −17 eV. A shell may have gaps between its marks, so its centre is a mean and needn't be a level. Weight in a distant band can pull a mark far out, and the centre too.", "The shares of the highest filled and the lowest empty state are means over any states that are degenerate with them. Those within 0.3 eV can differ, since a flatter band nearby can outweigh that state.", "The rest of the states lies in shells that aren't named, such as most elements' outer s, or in no orbital, as between the atoms. Most metals' empty p shells aren't projected on, so their neighbours' counts and shares take in part of that weight.", "The empty d shell of Sr is projected on for the shares, and not for the counts.", "The d shell of Sr is wide enough to take in part of the neighbours' states, so its weight in the filled states can be too high.", "These states are calculated without spin–orbit coupling, which would split Se 4p.", "The remaining notes are on the crystal's structure and ground state.", "The gap in r²SCAN+rVV10 is typically 20 to 30% too narrow, by our tests."], "caution": "The crystal's structure or ground state is in some doubt; see the notes after the results.", "values": {"filled_shells": {"Ga 4s": {"electrons_per_atom": 1.0, "centre_eV": -6.66, "lower_mark_eV": -13.1, "upper_mark_eV": -3.8}, "Ga 4p": {"electrons_per_atom": 1.7, "centre_eV": null, "lower_mark_eV": null, "upper_mark_eV": -1.3}, "Se 4p": {"electrons_per_atom": 4.7, "centre_eV": -1.86, "lower_mark_eV": -4.8, "upper_mark_eV": -0.4}}, "shares_within_0.3_eV_of_the_valence_band_top_percent": {"Se 4p": 93, "Ga 4p": 3, "Sr 4d": 2, "the rest": 2}, "shares_within_0.3_eV_of_the_conduction_band_bottom_percent": {"Ga 4s": 49, "Se 4p": 30, "Sr 4d": 15, "Ga 4p": 1, "the rest": 5}, "shares_of_the_highest_filled_state_percent": {"Se 4p": 96, "Sr 4d": 2, "Ga 4p": 1, "the rest": 2}, "shares_of_the_lowest_empty_state_percent": {"Ga 4s": 51, "Se 4p": 28, "Sr 4d": 16, "the rest": 5}}, "structure": {"cell": {"a": 7.71, "c": 6.22}, "sites": [["Sr", "2a", 0, 0, 0], ["Ga", "4c", 0, 0.5, 0], ["Se", "8j", 0.1698, 0.6698, 0.25]], "relaxed_in": "r²SCAN+rVV10", "starting_structure": "a calculated one from the Alexandria database"}, "ground_state": {"method": "r²SCAN+rVV10", "program": "our DFT code", "energy_above_hull_meV_per_atom": 20, "magnetic_order": "none"}, "notes_on_the_results": {"notes": ["Part of Ga 4p lies far down, among the s bands, which pull its lower mark down to −12.4 eV, and can pull its centre too, which comes out at −5.47 eV, so neither is given as a value.", "The remaining notes are on the crystal's structure and ground state.", "The crystal lies 20 meV per atom above another structure of this formula, one from OQMD in space group Fddd.", "Another structure of this formula, one from the Materials Project in space group Cccm, lies 15 meV per atom below the crystal."]}, "run_times": {"this_property": ["Our DFT code, r²SCAN+rVV10 single point with density of states, 2 runs (7 atoms, 5×5×5 k-mesh, 12×12×12 k-mesh for the density of states): 18 to 32 s each on 16 vCPUs (AMD EPYC).", "Of these, the runs added for the analysis of the shells (methods run: r²SCAN+rVV10) used 4.8 vCPU-minutes.", "Of these, the runs added for the analysis of the band edges (methods run: r²SCAN+rVV10) used 8.5 vCPU-minutes.", "A calculation may also rest on runs that weren't added for it."]}}